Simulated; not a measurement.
{"material": "A free film of polar orthorhombic (Pca2₁) Hf0.5Zr0.5O2 with (110) faces, 8 layers of cations thick, at its crystal's own lattice, with 1 × (O replaced by NH) on each face of the cell", "series": ["A free film of polar orthorhombic (Pca2₁) Hf0.5Zr0.5O2 with (110) faces, 8 layers of cations thick, at its crystal's own lattice, with both faces ended alike. What changes is the ending.", "A free film of a compound in the phase polar orthorhombic (Pca2₁) with (110) faces, 8 layers of cations thick, at its crystal's own lattice, with 1 × (O replaced by NH) on each face of the cell. What changes is the compound.", "A free film of Hf0.5Zr0.5O2 with faces that come from the fluorite cube's {110}, 8 layers of cations thick, at its crystal's own lattice, with 1 × (O replaced by NH) on each face of the cell. What changes is the phase and its face.", "A free film of polar orthorhombic (Pca2₁) Hf0.5Zr0.5O2 with (110) faces, 8 layers of cations thick, at its crystal's own lattice, with n × (O replaced by NH) on each face of the cell. What changes is the number n."], "method": "Plane-wave PAW DFT in VASP 6.6.1, with static nuclei and a 600 eV cutoff, on a neutral periodic film of Zr8Hf8O30N2H2 with 14 Å of vacuum and a dipole correction. It was cut from the crystal's r²SCAN+rVV10 structure (indexed on a cell of 5.249, 5.038 and 5.061 Å at 90.0°, 90.0° and 90.0°), with a face of 5.061 × 7.274 Å at 90.0°. Hf and Zr fill alternate planes, which cross the film. Energies are on a 2×1 k-mesh that is shifted off Γ. Levels are on a 2×2 one with Γ, which can miss a band's edge, and so are HSE06's energies, as differences from r²SCAN+rVV10's. One-shot HSE06 is HSE06's energy and levels on r²SCAN+rVV10's orbitals, without self-consistency. There is no vibrational energy, substrate or electrode. The learned potential PET-MAD, with an electrostatic term of ours, relaxed 429 arrangements of a face on 1 cut of the crystal, with the inside held, and then 38 whole films. With its steps, r²SCAN+rVV10 relaxed 2 structures, and this is the lowest that keeps the phase. The others ended +0.21 eV from it. No larger cell was searched, and no other phase unless the film fell into it. Every atom was free, with no symmetry. The other functionals' values are single points on that structure and on its crystal's. By our own marks, a film keeps its phase if at most a twentieth of its middle layers' bonds break, as few are new, and as vectors they lie within 0.35 Å of the crystal's on average. A bond that moves by over 1.2 Å counts as broken.", "known_errors": ["We have no measured energy for this sort of ending.", "The crystals' ionisation energies in HSE06, one-shot or self-consistent, against 9 from photoemission on oxides and GaN: 7% off on average (our mark is 10%), and 3 are too large in size; the changes between them are 71% off (mark 50%), and 24 of 27 go the right way. This missed our marks.", "A search with twice the effort, from another seed, found a lower form, by over 0.02 J/m², in 3 of 34 films with an ending or moved ions that keep their phase. The largest gain was 0.09 J/m², or 8% of their mean surface energy.", "The records give the forms so found, but a film with no such start may have missed as much.", "With hydrogen on the faces, the levels depend on which of several nearly tied arrangements is lowest. In 33 of our first 94 watered films with several forms, those within 0.1 eV of each other differed by over 0.5 eV in the vacuum's step, and by up to 1.9 eV, or 30% of an ionisation energy.", "In PBEsol, Quantum ESPRESSO's energies for each area differ from VASP's by 1.1% on average, in 82 of our bare films.", "On average over the 306 of our bare Hf0.5Zr0.5O2 films that had both, one-shot HSE06 differs from self-consistent HSE06 by 0.2% in the energy for each area, +0.05 eV (+0.6%) in the ionisation energy and +0.13 eV (+2.4%) in the gap."], "thickness_at_the_crystal's_density_nm": 1.45, "r²SCAN+rVV10_phase": "Of the 78 bonds that its middle has as cut, it has broken 0, and it has made 0 new. As vectors they lie 0.07 Å from the crystal's. The coordination there is 6.8. So it keeps its phase.", "energies": {"about": "The film's energy over that of its crystal and the gases, for the area of its two faces, so it's their mean. The cell takes up 2 NH3 and gives off 2 H2O, as free molecules at 0 K.", "surface_energy_J_per_m2": {"r²SCAN+rVV10": 2.465, "r²SCAN": 2.24, "PBEsol": 2.058, "LDA": 2.243, "one-shot HSE06": 2.07, "HSE06": 2.067, "spread_as_percent_of_the_main_value": 17}, "the_compound's_usual_phase": "monoclinic (P2₁/c)", "the_film's_energy_over_that_phase's_crystal_and_the_gases_meV_per_cation": {"r²SCAN+rVV10": 747.4, "r²SCAN": 698.6, "PBEsol": 646.8, "LDA": 688.1, "one-shot HSE06": 661.1, "HSE06": 660.8}, "its_own_crystal's_part_of_that_meV_per_cation": {"r²SCAN+rVV10": 39.3, "r²SCAN": 55.3, "PBEsol": 55.8, "LDA": 43.9, "one-shot HSE06": 66.7, "HSE06": 67.1}, "coverage": "2.72 × (O replaced by NH) per nm²", "energy_of_the_change_from_the_bare_film_eV": {"for": "each (O replaced by NH)", "r²SCAN+rVV10": 1.155, "r²SCAN": 1.189, "PBEsol": 1.072, "LDA": 1.054, "one-shot HSE06": 1.097, "HSE06": 1.098, "methods_agree_on_the_sign": "yes"}}, "r²SCAN+rVV10_stress": {"about": "The film's stress beyond its crystal's, as the mean of its two faces. It's positive where a face would shrink, and x is along the cell's first axis.", "surface_stress_N_per_m": {"xx": -3.02, "yy": 0.5, "xy": -0.02}}, "r²SCAN+rVV10_polarisation": {"cations'_mean_shift_against_the_anions_along_x_y_and_the_normal_A": {"in_the_crystal": [-0.289, 0.0, 0.0], "in_the_film's_middle": [-0.286, 0.0, 0.0]}, "about_that_shift": "The film's is the crystal's, plus the mean change in each middle cation's offset from the centre of the 8 anions that are its nearest in the unstrained crystal.", "that_shift_in_the_middle_along_the_crystal's_as_percent_of_it": 99}, "levels_eV": {"the_top's_vacuum_over_the_bottom's": {"r²SCAN+rVV10": 0.01, "r²SCAN": 0.01, "PBEsol": 0.01, "LDA": 0.01, "HSE06": 0.0}, "about_the_edges": "Against the vacuum beside each face. The film's own edges are its last filled and first empty levels, wherever in the film they lie. The crystal's edges are those of the bulk, placed by the mean potential at the middle layers' cations, so they leave out surface states and confinement.", "the_film's_own_edges": {"r²SCAN+rVV10": {"top": {"ionisation_energy": 5.49, "electron_affinity": 1.65}, "bottom": {"ionisation_energy": 5.49, "electron_affinity": 1.64}, "gap": 3.85}, "one-shot HSE06": {"top": {"ionisation_energy": 6.09, "electron_affinity": 1.2}, "bottom": {"ionisation_energy": 6.09, "electron_affinity": 1.19}, "gap": 4.9}, "HSE06": {"top": {"ionisation_energy": 6.04, "electron_affinity": 1.26}, "bottom": {"ionisation_energy": 6.04, "electron_affinity": 1.26}, "gap": 4.78}}, "the_crystal's_edges": {"r²SCAN+rVV10": {"top": {"ionisation_energy": 6.05, "electron_affinity": 1.46}, "bottom": {"ionisation_energy": 6.04, "electron_affinity": 1.46}, "gap": 4.58}, "one-shot HSE06": {"top": {"ionisation_energy": 6.8, "electron_affinity": 0.97}, "bottom": {"ionisation_energy": 6.79, "electron_affinity": 0.96}, "gap": 5.83}, "HSE06": {"top": {"ionisation_energy": 6.71, "electron_affinity": 0.99}, "bottom": {"ionisation_energy": 6.71, "electron_affinity": 0.98}, "gap": 5.73}}, "change_in_the_crystal's_ionisation_energy_from_the_bare_film_as_the_faces'_mean": {"r²SCAN+rVV10": -0.12, "one-shot HSE06": -0.11, "HSE06": -0.12, "methods_agree_on_the_sign": "yes"}}, "r²SCAN+rVV10_structure": {"about": "Coordinations are Hoppe's effective ones, with their weighted bond lengths. An anion's charge is Bader's, with its hydrogens'. A face's anions are those down to 1.2 Å under its outer layer of cations.", "space_group_within_0.05_A": "P2_1", "its_cut_leaves_two_like_faces": true, "the_crystal": {"coordination": 6.8, "bond_A": 2.139, "bader_charge_e": 2.67, "anions": ["4 O on 3 cations at 2.11 Å, -1.33 e", "4 O on 4 cations at 2.18 Å, -1.34 e"]}, "layers_of_cations_from_the_top": {"coordination": [5.3, 6.5, 6.9, 6.8, 6.8, 6.9, 6.5, 5.3], "bond_A": [2.084, 2.133, 2.137, 2.139, 2.139, 2.137, 2.134, 2.084], "bader_charge_e": [2.56, 2.64, 2.67, 2.67, 2.67, 2.67, 2.64, 2.56]}, "spacings_between_them_A": [1.331, 2.203, 1.497, 2.119, 1.497, 2.203, 1.329], "their_changes_from_the_crystal's_percent": [-15.6, 7.0, -5.0, 2.9, -5.0, 7.0, -15.7], "each_face's_anions_and_any_foreign_ones_inside": {"top": ["1 NH on 3 cations at 2.25 Å, -1.20 e", "1 O on 2 cations at 2.01 Å, -1.27 e", "3 O on 3 cations at 2.09 Å, -1.32 e"], "bottom": ["1 NH on 3 cations at 2.25 Å, -1.20 e", "1 O on 2 cations at 2.01 Å, -1.27 e", "3 O on 3 cations at 2.09 Å, -1.32 e"]}, "cell_A": [[5.061, 0.0, 0.0], [0.0, 7.274, 0.0], [0.0, 0.0, 28.7]], "fractional_positions": {"H": "0.3552 0.5179 0.7569; 0.8551 0.7283 0.2431", "N": "0.5081 0.5198 0.7340; 0.0076 0.7262 0.2661", "O": "0.0672 0.1233 0.7273; 0.9915 0.5103 0.7192; 0.5794 0.0093 0.7090; 0.1058 0.7970 0.6812; 0.4983 0.2981 0.6544; 0.6039 0.6852 0.6515; 0.9943 0.2878 0.6504; 0.4976 0.9989 0.6025; 0.1068 0.6093 0.6012; 0.9958 0.9861 0.5980; 0.6115 0.4898 0.5711; 0.1121 0.2784 0.5559; 0.4971 0.7826 0.5280; 0.6058 0.1586 0.5249; 0.9972 0.7661 0.5248; 0.4973 0.4797 0.4751; 0.1058 0.0871 0.4750; 0.9971 0.4632 0.4719; 0.6125 0.9674 0.4439; 0.1113 0.7560 0.4288; 0.4959 0.2596 0.4019; 0.6068 0.6365 0.3987; 0.9976 0.2470 0.3974; 0.4945 0.9582 0.3495; 0.1039 0.5606 0.3484; 0.9984 0.9477 0.3456; 0.6057 0.4490 0.3187; 0.0787 0.2364 0.2908; 0.4913 0.7355 0.2806; 0.5667 0.1231 0.2726", "Zr": "0.7460 0.7489 0.7133; 0.2408 0.0527 0.6661; 0.7422 0.2351 0.5916; 0.2456 0.5277 0.5345; 0.7456 0.7180 0.4654; 0.2422 0.0106 0.4083; 0.7409 0.1933 0.3338; 0.2460 0.4968 0.2866", "Hf": "0.7606 0.2823 0.7110; 0.2498 0.5289 0.6654; 0.7498 0.7596 0.5865; 0.2474 0.0111 0.5392; 0.7473 0.2347 0.4607; 0.2500 0.4863 0.4134; 0.7496 0.7171 0.3344; 0.2606 0.9637 0.2889"}}, "run_times": ["a crystal's r²SCAN+rVV10 relaxation in VASP, with steps from PET-MAD, 2 runs (12 atoms): 219 to 255 s each on 16 vCPUs (AMD EPYC).", "a search of the faces with the learned potential PET-MAD, 5 runs (48 to 50 atoms): 135 to 200 s each on 16 vCPUs (AMD EPYC, Intel Xeon).", "a film's r²SCAN+rVV10 relaxation in VASP, with steps from PET-MAD, 3 runs (48 to 50 atoms): 389 to 472 s each on 16 vCPUs (AMD EPYC).", "relaxations with the learned potential PET-MAD, 4 runs (48 to 50 atoms): 35 to 72 s each on 8 vCPUs (Intel Xeon).", "a film's single points in VASP, in r²SCAN+rVV10, r²SCAN, PBEsol and the LDA, with Bader's charges by critic2, 2 runs (48 to 50 atoms): 600 to 807 s each on 16 vCPUs (AMD EPYC).", "a film's one-shot HSE06 single point in VASP, after one in r²SCAN+rVV10, 2 runs (48 to 50 atoms): 608 to 728 s each on 16 vCPUs (AMD EPYC).", "a film's HSE06 single point in VASP, after one in r²SCAN+rVV10, 2 runs (48 to 50 atoms): 4,729 to 6,351 s each on 32 vCPUs (AMD EPYC).", "a crystal's single points in VASP, in r²SCAN+rVV10, r²SCAN, PBEsol and the LDA, with Bader's charges by critic2 (12 atoms): 133 s on 8 vCPUs (AMD EPYC).", "a crystal's one-shot HSE06 single point in VASP, after one in r²SCAN+rVV10, 3 runs (12 atoms): 177 to 210 s each on 8 vCPUs (AMD EPYC).", "a crystal's HSE06 single point in VASP, after one in r²SCAN+rVV10, 3 runs (12 atoms): 884 to 1,308 s each on 32 vCPUs (AMD EPYC).", "a crystal's single points in VASP, in r²SCAN+rVV10, r²SCAN, PBEsol and the LDA, with Bader's charges by critic2, 2 runs (12 atoms): 215 to 322 s each on 16 vCPUs (AMD EPYC).", "a molecule's r²SCAN+rVV10 relaxation in VASP, and its single points in the other functionals, 2 runs (3 to 4 atoms): 344 to 457 s each on 16 vCPUs (AMD EPYC, Intel Xeon)."]}